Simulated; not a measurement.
{"material": "anatase TiO₂ with 2 Bi for Ti and 1 O vacancy in 8 formula units, in the lowest arrangement found, stress-free", "wanted": "its permittivity, soft modes and gap, as a capacitor's dielectric", "series": ["anatase TiO₂ with 2 M for Ti and 1 O vacancy in 8 formula units, in the lowest arrangement found, stress-free: M changes", "anatase TiO₂ with n times 2 Bi for Ti and 1 O vacancy, in the lowest arrangement found, stress-free: the share changes"], "method": "Plane-wave PAW DFT in VASP 6.6.1 (a patched build, r10), at 0 K and without spin, in a neutral periodic cell, Ti₆Bi₂O₁₅. It has a cutoff of 600 eV, mostly the GW potentials, a correction for Pulay stress, and 8 k-points, moved a quarter of a step off Γ. The learned potential PET-MAD relaxed all 13 distinct arrangements of the added and missing atoms. It then searched for distortions from 215 shaken starts, and PBEsol relaxed its lowest 5 minima and went on from the lowest. The arrangements had two searches, of which the second and longer favoured symmetric ones, and replaced the first only if PBEsol put it 3 meV per formula unit lower. Each functional relaxed the atoms and the lattice itself, and went on downhill wherever a vibration at Γ was unstable, alone or with a strain, whose stiffness was taken from the learned potential. So only distortions with this cell's period were tried. Force constants are by central differences: along all 66 directions in PBEsol, and along the soft and polar ones (16 in r²SCAN+rVV10 and 18 in the LDA) in the others, with PBEsol's between the rest. Optical permittivities and Born charges are by perturbation theory, which VASP doesn't have for meta-GGAs. So each permittivity that is labelled r²SCAN+rVV10 has that functional's structure and forces, but PBEsol's optical part and Born charges on that structure. For fields of 1 MV/cm, the atoms are relaxed at fixed strain under the field's forces on their zero-field Born charges, with the symmetry that the field leaves. Gaps are on a finer mesh through Γ. A hybrid's is for the r²SCAN+rVV10 structure, as PBEsol's gap there plus the hybrid's change from it on a coarse mesh. The dielectric-dependent hybrid is PBE0 with its share of exact exchange set to 1 over PBEsol's mean optical permittivity there.", "definitions": "Permittivities are relative and at fixed strain, for one domain with classical ions at 0 K, and have no part from moving walls, hopping defects or carriers. a, b and c are the conventional axes of the ideal anatase structure, as this cell deforms them. Where it shears them, values along a, b and c are along the three perpendicular directions that lie nearest to them. A mean is a third of the trace. A numerical range is for every force constant being 0.1 eV/Å² stiffer or softer, and a permittivity is given as over a value where a direction that carries a dipole is too flat to resolve. The permittivity between two fields is the change in electric displacement over the change in field, each applied to the relaxed cell. An axis's soft mode is the lowest transverse vibration that gives at least a tenth of the ions' permittivity along it, or else the one that gives most. Where several give about a tenth, a slight change in the forces can change which that is. A negative frequency is an imaginary one. A polar distortion is one that allows a polarisation which the ions on their ideal sites wouldn't, and may be only a dopant's off-centring. Shifts are from the nearest ideal sites, less the anions' mean shift. Their polarisation has no part from the electrons, and includes that of the atoms that move around a dopant or vacancy, which isn't ferroelectricity. Space groups hold within 0.012 Å, and coordinations are Hoppe's effective ones. A cell's framework is the bonds of the cations on Ti's sites, up to 1.3 times each one's mean length. The cell counts as its phase while it keeps most of the ideal framework's bonds, gains few others, and keeps roughly its shape, so it may be tilted, distorted, or rebuilt around a dopant.", "known_errors": ["Against measurements, where the first method is judged by marks that were set beforehand. In these checks alone, a cell with any polar distortion counts as having a 1/ε of 0, since none of the measured crystals is ferroelectric.", "1/ε of rutile, anatase, SnO₂ and GeO₂ at room temperature, in r²SCAN+rVV10, PBEsol and the LDA: 7 values are off by a mean 27%, 31% and 21%, or with signs −23%, −31% and −19% (mark 20%). That misses.", "1/ε of rutile, titanates and BaZrO₃ under 50 K, in r²SCAN+rVV10, PBEsol and the LDA: 6 values are off by a mean 32%, 49% and 31%, or with signs −27%, −49% and −2.7% (mark 20%). That misses.", "1/ε between undoped oxides or their axes, in r²SCAN+rVV10, PBEsol and the LDA: 20 changes are off by 23%, 24% and 26% of their mean size (mark 50%); the sign is right in 20, 20 and 20 of 20 (mark 80%). That passes. Scored again afterwards, with each polar cell's own permittivity: 20 changes are off by 24%, 26% and 26% of their mean size; the sign is right in 20, 19 and 20 of 20.", "1/ε with doping or alloying, in rutile, perovskites and MgO, where Al in rutile has only a sign, in r²SCAN+rVV10, PBEsol and the LDA: 7 changes are off by 132%, 122% and 136% of their mean size (mark 50%); the sign is right in 8, 5 and 7 of 10 (mark 80%). That misses. Scored again afterwards, with each polar cell's own permittivity: 7 changes are off by 62%, 72% and 63% of their mean size; the sign is right in 8, 6 and 7 of 10.", "SrTiO₃'s permittivity between ±1 MV/cm at room temperature, from a fit that is probably extrapolated, and which of two directions in rutile a field lowers more, in r²SCAN+rVV10, PBEsol and the LDA: 1 value is off by 39%, 54% and 17%, or with signs 39%, 54% and 17% (mark 30%); the sign is right in 1, 1 and 1 of 1 (mark 100%). That misses.", "Undoped oxides' soft modes at room temperature, in r²SCAN+rVV10, PBEsol and the LDA: 11 values are off by a mean 17%, 27% and 15%, or with signs −14%, −27% and −9% (mark 15%). That misses.", "Undoped oxides' lattice constants at room temperature, in r²SCAN+rVV10, PBEsol and the LDA: 12 values are off by a mean 0.2%, 0.3% and 1.2%, or with signs −0.2%, −0.3% and −1.2% (mark 0.5%). That passes.", "Undoped oxides' optical permittivity, which for the first method is PBEsol's on its structure, in r²SCAN+rVV10, PBEsol and the LDA: 7 values are off by a mean 15%, 16% and 15%, or with signs 15%, 16% and 15% (mark 10%). That misses.", "Undoped oxides' gaps, mostly optical ones, in HSE06, the dielectric-dependent hybrid, r²SCAN+rVV10, PBEsol and the LDA: 18 values are off by a mean 8%, 6%, 29%, 42% and 40%, or with signs −2.6%, 3.0%, −29%, −42% and −40% (mark 10%); 11 changes are off by 38%, 20%, 38%, 48% and 43% of their mean size (mark 50%); the sign is right in 10, 11, 10, 9 and 10 of 11 (mark 80%). That passes.", "A ferroelectric cell's permittivity is that of one frozen domain. So a dopant or strain that makes it more polar can lower it here, and yet raise it at room temperature, by bringing the Curie point nearer. No such permittivity has a check against measurements.", "A finer k-mesh moved a soft mode's force constant by up to 0.1 eV/Å² in rutile, anatase and SrTiO₃, which is about 3% of a permittivity of 100, and 30% of one of 1,000. Equivalent axes can differ by as much. Four cases were repeated whole on finer meshes, which moved their gaps by under 1%.", "In the first 63 repeats in Quantum ESPRESSO, with other potentials, PBEsol's 1/ε differed by a median 3%. Soft crystals differed more: KTaO₃'s permittivity was about 330 here and 2,500 there, and BaO's 109 and 75.", "A doped cell is one arrangement, and not an average over them. So the arrangement, and the cell's shape, can decide the sign of a change, and of a trend with the share.", "The learned potential slightly favours polar forms. Of the first 135 cells that were searched again from another seed, two ended lower, by 1 and 4 meV per formula unit. "], "doubts": ["Some of these results are doubtful; see the notes after them."], "static_permittivity_along_a_b_c": {"r²SCAN+rVV10": [33.8, 23.4, 28.4], "PBEsol": [32.1, 24.7, 28.7], "LDA": [54.1, 23.8, 27.7]}, "mean_static_permittivity": {"r²SCAN+rVV10": 28.6, "PBEsol": 28.5, "LDA": 35.2}, "principal_static_permittivities": {"r²SCAN+rVV10": [19.9, 24.2, 41.7], "PBEsol": [20.1, 24.6, 40.9], "LDA": [20.8, 27.1, 57.7]}, "optical_permittivity_along_a_b_c": {"PBEsol on the r²SCAN+rVV10 structure": [6.22, 5.74, 5.98], "PBEsol": [6.17, 5.7, 5.96], "LDA": [6.45, 5.84, 6.09]}, "along a (the most polarisable axis in PBEsol)": {"static_permittivity's_numerical_range": {"r²SCAN+rVV10": [33.4, 34.3], "PBEsol": [31.8, 32.5], "LDA": [52.9, 55.4]}, "permittivity_between_fields_of_±1_MV_per_cm": {"r²SCAN+rVV10": 34.5, "PBEsol": 32.6, "LDA": 102}, "polarisation_gained_in_each_field_uC_per_cm2": {"r²SCAN+rVV10": [2.97, 2.97], "PBEsol": [2.8, 2.8], "LDA": [8.92, 8.92]}, "energy_stored_in_each_field_J_per_cm3": {"r²SCAN+rVV10": [1.49, 1.49], "PBEsol": [1.41, 1.41], "LDA": [5.63, 5.63]}}, "soft_mode_along_a_b_c_per_cm": {"r²SCAN+rVV10": [184, 296, 111], "PBEsol": [181, 234, 108], "LDA": [120, 247, 110]}, "its_share_of_the_ions'_permittivity": {"r²SCAN+rVV10": [0.17, 0.17, 0.16], "PBEsol": [0.13, 0.11, 0.16], "LDA": [0.16, 0.16, 0.18]}, "the_cell's_lowest_and_highest_optical_vibration_per_cm": {"PBEsol": [46, 805]}, "gap_eV": {"r²SCAN+rVV10": 2.61, "PBEsol": 2.29, "LDA": 2.05, "HSE06": 3.68, "dielectric-dependent hybrid": 3.69}, "dielectric-dependent_hybrid's_share_of_exact_exchange": 0.167, "space_group": {"r²SCAN+rVV10": "P-1", "PBEsol": "P-1", "LDA": "P-1"}, "a_b_c_A": {"r²SCAN+rVV10": [3.88, 3.739, 10.418], "PBEsol": [3.889, 3.745, 10.417], "LDA": [3.821, 3.709, 10.369]}, "angles_deg": {"r²SCAN+rVV10": [85.3, 89.6, 90.2], "PBEsol": [85.7, 89.7, 90.2], "LDA": [85.5, 89.8, 90.1]}, "volume_per_formula_unit_A3": {"r²SCAN+rVV10": 37.65, "PBEsol": 37.83, "LDA": 36.62}, "mean_polar_shift_of_Ti_along_a_b_c_A": {"r²SCAN+rVV10": [0.0, 0.0, 0.0], "PBEsol": [0.0, 0.0, 0.0], "LDA": [0.0, 0.0, 0.0]}, "what_explains_them_in_r²SCAN+rVV10": {"by_element": {"Bi": {"mean_bond_A": 2.232, "shortest_bond_A": 2.182, "coordination": 4.7, "largest_shift_A": 0.32, "mean_PBEsol_born_charge_along_a_b_c_e": [5.11, 3.65, 4.87]}, "Ti": {"mean_bond_A": 1.924, "shortest_bond_A": 1.82, "coordination": 5.4, "largest_shift_A": 0.37, "mean_PBEsol_born_charge_along_a_b_c_e": [5.83, 5.67, 5.41]}, "O": {"largest_shift_A": 1.24, "mean_PBEsol_born_charge_along_a_b_c_e": [-3.02, -2.75, -2.81]}}, "framework's_bonds": {"ideal": 45, "lost": 1, "new": 0}, "cations_on_the_sites_beside_each_anion_vacancy": ["Bi Ti Ti"], "valence_edge": {"over_the_mean_potential_at_the_oxygen_cores_eV": 122.71, "elements'_shares": {"O": 0.87, "Bi": 0.09}}, "conduction_edge": {"over_the_mean_potential_at_the_oxygen_cores_eV": 125.32, "elements'_shares": {"Ti": 0.94, "O": 0.06}}}, "changes": {"from": "anatase TiO₂, stress-free", "1000 over the mean static permittivity": {"r²SCAN+rVV10": 14.0, "PBEsol": 15.7, "LDA": 6.0, "methods_agree_on_the_sign": "yes"}, "the permittivity between fields of ±1 MV/cm along the most polarisable axis": {"r²SCAN+rVV10": -22.8, "PBEsol": -30.0, "LDA": 48.9, "methods_agree_on_the_sign": "no"}, "the gap, in eV": {"r²SCAN+rVV10": 0.06, "PBEsol": 0.15, "LDA": -0.06, "HSE06": -0.01, "dielectric-dependent hybrid": 0.19, "methods_agree_on_the_sign": "no"}}, "r²SCAN+rVV10_structure": {"cell_A": [[3.872, 3.728, 0.177], [3.887, -3.742, -0.149], [-0.035, -0.409, -10.409]], "fractional_positions": {"Bi": "0.0388 0.4645 0.5145; 0.7221 0.7747 0.2282", "Ti": "0.5274 0.9739 0.5260; 0.2335 0.2653 0.2167; 0.0110 0.9639 0.9861; 0.2585 0.7805 0.7569; 0.7499 0.2753 0.7567; 0.5024 0.4586 0.9859", "O": "0.0147 0.4887 0.2778; 0.9804 0.5178 0.7216; 0.0085 0.0130 0.7948; 0.3804 0.1196 0.3714; 0.2503 0.2461 0.0224; 0.5106 0.9930 0.7204; 0.0503 0.9845 0.1746; 0.2429 0.7944 0.5675; 0.2801 0.7500 0.9496; 0.4807 0.4891 0.7932; 0.7105 0.2546 0.5682; 0.7805 0.7213 0.0212; 0.7461 0.7504 0.4650; 0.7523 0.2261 0.9480; 0.5180 0.4448 0.1753"}}, "notes_on_the_results": {"doubts": ["From some starts the learned potential relaxed the anatase cell into another structure, which it put about 68 meV per formula unit lower, so that cell is probably only metastable.", "In the LDA a field of 1 MV/cm polarises it over 50% more than its static permittivity would, so it's probably driven into or near another form, and may not come back."]}, "run_times": ["a search with the learned potential PET-MAD (23 atoms): 145 s on 16 vCPUs (Intel Xeon).", "a search with the learned potential PET-MAD (23 atoms): 214 s on 32 vCPUs (AMD EPYC).", "PBEsol relaxation in VASP, 6 runs (23 atoms): 168 to 522 s each on 16 vCPUs (AMD EPYC).", "PBEsol forces on displaced atoms in VASP, 3 runs (23 atoms): 1,517 to 1,918 s each on 16 vCPUs (AMD EPYC).", "r²SCAN+rVV10 relaxation in VASP (23 atoms): 1,501 s on 16 vCPUs (AMD EPYC).", "PBEsol permittivity and Born charges by perturbation theory in VASP, 2 runs (23 atoms): 633 to 914 s each on 16 vCPUs (AMD EPYC, Intel Xeon).", "r²SCAN+rVV10 forces on displaced atoms in VASP, 5 runs (23 atoms): 572 to 1,530 s each on 16 vCPUs (AMD EPYC).", "r²SCAN+rVV10 relaxation under constant forces in VASP (23 atoms): 923 s on 16 vCPUs (AMD EPYC).", "r²SCAN+rVV10 levels on a fine mesh in VASP (23 atoms): 543 s on 16 vCPUs (AMD EPYC).", "PBEsol relaxation under constant forces in VASP (23 atoms): 201 s on 16 vCPUs (AMD EPYC).", "PBEsol levels on a fine mesh in VASP, 2 runs (23 atoms): 283 to 420 s each on 16 vCPUs (AMD EPYC).", "LDA relaxation in VASP (23 atoms): 324 s on 16 vCPUs (AMD EPYC).", "LDA forces on displaced atoms in VASP, 2 runs (23 atoms): 372 to 948 s each on 16 vCPUs (AMD EPYC).", "LDA permittivity and Born charges by perturbation theory in VASP (23 atoms): 691 s on 16 vCPUs (Intel Xeon).", "LDA relaxation under constant forces in VASP (23 atoms): 301 s on 16 vCPUs (Intel Xeon).", "LDA levels on a fine mesh in VASP (23 atoms): 435 s on 16 vCPUs (AMD EPYC).", "HSE06 single point in VASP (23 atoms): 811 s on 32 vCPUs (AMD EPYC).", "dielectric-dependent hybrid single point in VASP (23 atoms): 754 s on 32 vCPUs (AMD EPYC).", "a relaxation with the learned potential PET-MAD (23 atoms): 53 s on 8 vCPUs (AMD EPYC)."]}